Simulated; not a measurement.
{"formula": "KHo(CO3)2", "space_group": "C2/c", "property": "infrared spectrum", "method": {"name": "r²SCAN, from the harmonic vibrations at Γ and the Born charges", "program": "our DFT code", "known_error": "In our tests of r²SCAN on 200 measured infrared and Raman lines of 41 crystals, half of the frequencies were within 1.6% and nine in ten within 7%, soft ones worst, but no intensity was compared with a measurement; none of those tests used our PAW files with 4f in the core."}, "notes": ["By symmetry, the optical modes are 14Ag + 16Bg, seen in Raman spectra alone; and 13Au + 14Bu, seen in infrared spectra alone.", "Only a few kinds of bond are examined in naming a mode's motion, so it may also stretch others.", "The lines are at their harmonic, transverse frequencies. Stability away from Γ wasn't calculated. Intensities are areas, averaged over directions and for a mole of the formula as it's written. A relative one has the largest as 100, and is null where symmetry forbids the line. Brackets give the direction of the field that is absorbed. Only the main shares of the kinetic energy are given.", "The remaining notes are on the crystal's structure and ground state.", "Ho is calculated as trivalent, with its 4f electrons held in the core, so their moment and levels are left out. Its PAW file is pslibrary's, regenerated with an added f projector that was set by agreement with VASP.", "The gap in r²SCAN is usually too narrow, but the 4f levels that are left out, above all Pr's and Tb's, can really lie inside a wide gap, and make the real one narrower still."], "caution": "Some of these results are doubtful; see the notes after them.", "structure": {"cell": {"a": 8.352, "b": 9.504, "c": 6.882, "beta": 110.04}, "sites": [["K", "4e", 0, 0.1221, 0.25], ["Ho", "4e", 0, 0.5928, 0.25], ["C", "8f", 0.2304, 0.3747, 0.2533], ["O", "8f", 0.0835, 0.3824, 0.1033], ["O", "8f", 0.1742, 0.2315, 0.7264], ["O", "8f", 0.2329, 0.0221, 0.6193]], "relaxed_in": "r²SCAN", "starting_structure": "a calculated one from the Materials Project"}, "values": {"infrared_active_lines": 27, "strongest_line_cm-1": 1537, "its_intensity_km_per_mol": 2656, "total_intensity_km_per_mol": 7999, "highest_polar_longitudinal_frequency_cm-1": 1660, "lines": [{"frequency_cm-1": 73, "symmetry": "Bg", "relative_intensity": null, "raman_active": true, "kinetic_energy": "Ho 52%, O 29%"}, {"frequency_cm-1": 73, "symmetry": "Ag", "relative_intensity": null, "raman_active": true, "kinetic_energy": "Ho 53%, O 35%"}, {"frequency_cm-1": 82, "symmetry": "Bu (⊥ b)", "relative_intensity": 0, "raman_active": false, "kinetic_energy": "K 62%, O 32%"}, {"frequency_cm-1": 89, "symmetry": "Bg", "relative_intensity": null, "raman_active": true, "kinetic_energy": "O 65%, K 18%"}, {"frequency_cm-1": 110, "symmetry": "Au (∥ b)", "relative_intensity": 0, "raman_active": false, "kinetic_energy": "K 46%, O 29%, Ho 20%"}, {"frequency_cm-1": 112, "symmetry": "Ag", "relative_intensity": null, "raman_active": true, "kinetic_energy": "K 58%, Ho 19%, O 18%"}, {"frequency_cm-1": 117, "symmetry": "Bg", "relative_intensity": null, "raman_active": true, "kinetic_energy": "K 63%, O 32%"}, {"frequency_cm-1": 120, "symmetry": "Bu (⊥ b)", "relative_intensity": 1, "raman_active": false, "kinetic_energy": "O 72%", "motion": "turns CO₃ groups"}, {"frequency_cm-1": 127, "symmetry": "Bg", "relative_intensity": null, "raman_active": true, "kinetic_energy": "K 74%, Ho 16%"}, {"frequency_cm-1": 130, "symmetry": "Bu (⊥ b)", "relative_intensity": 1, "raman_active": false, "kinetic_energy": "K 67%, O 16%"}, {"frequency_cm-1": 132, "symmetry": "Au (∥ b)", "relative_intensity": 0, "raman_active": false, "kinetic_energy": "O 87%", "motion": "turns CO₃ groups"}, {"frequency_cm-1": 139, "symmetry": "Ag", "relative_intensity": null, "raman_active": true, "kinetic_energy": "O 74%"}, {"frequency_cm-1": 142, "symmetry": "Bg", "relative_intensity": null, "raman_active": true, "kinetic_energy": "Ho 79%"}, {"frequency_cm-1": 158, "symmetry": "Au (∥ b)", "relative_intensity": 2, "raman_active": false, "kinetic_energy": "O 64%, K 28%"}, {"frequency_cm-1": 159, "symmetry": "Bg", "relative_intensity": null, "raman_active": true, "kinetic_energy": "O 80%"}, {"frequency_cm-1": 163, "symmetry": "Ag", "relative_intensity": null, "raman_active": true, "kinetic_energy": "O 67%"}, {"frequency_cm-1": 169, "symmetry": "Bu (⊥ b)", "relative_intensity": 3, "raman_active": false, "kinetic_energy": "O 67%, Ho 26%"}, {"frequency_cm-1": 180, "symmetry": "Bg", "relative_intensity": null, "raman_active": true, "kinetic_energy": "O 69%"}, {"frequency_cm-1": 183, "symmetry": "Bu (⊥ b)", "relative_intensity": 6, "raman_active": false, "kinetic_energy": "O 62%, K 23%"}, {"frequency_cm-1": 190, "symmetry": "Au (∥ b)", "relative_intensity": 4, "raman_active": false, "kinetic_energy": "O 80%"}, {"frequency_cm-1": 197, "symmetry": "Ag", "relative_intensity": null, "raman_active": true, "kinetic_energy": "O 97%", "motion": "turns CO₃ groups"}, {"frequency_cm-1": 210, "symmetry": "Bu (⊥ b)", "relative_intensity": 0, "raman_active": false, "kinetic_energy": "O 81%"}, {"frequency_cm-1": 222, "symmetry": "Ag", "relative_intensity": null, "raman_active": true, "kinetic_energy": "O 83%", "motion": "turns CO₃ groups"}, {"frequency_cm-1": 226, "symmetry": "Bg", "relative_intensity": null, "raman_active": true, "kinetic_energy": "O 82%"}, {"frequency_cm-1": 231, "symmetry": "Au (∥ b)", "relative_intensity": 7, "raman_active": false, "kinetic_energy": "O 83%", "motion": "turns CO₃ groups"}, {"frequency_cm-1": 234, "symmetry": "Bu (⊥ b)", "relative_intensity": 7, "raman_active": false, "kinetic_energy": "O 77%, Ho 15%", "motion": "stretches Ho–O"}, {"frequency_cm-1": 255, "symmetry": "Bg", "relative_intensity": null, "raman_active": true, "kinetic_energy": "O 83%", "motion": "stretches Ho–O"}, {"frequency_cm-1": 259, "symmetry": "Ag", "relative_intensity": null, "raman_active": true, "kinetic_energy": "O 76%", "motion": "shifts CO₃ groups"}, {"frequency_cm-1": 267, "symmetry": "Au (∥ b)", "relative_intensity": 6, "raman_active": false, "kinetic_energy": "O 78%", "motion": "shifts CO₃ groups"}, {"frequency_cm-1": 285, "symmetry": "Bu (⊥ b)", "relative_intensity": 10, "raman_active": false, "kinetic_energy": "O 79%", "motion": "stretches Ho–O"}, {"frequency_cm-1": 290, "symmetry": "Bg", "relative_intensity": null, "raman_active": true, "kinetic_energy": "O 80%", "motion": "shifts CO₃ groups"}, {"frequency_cm-1": 350, "symmetry": "Au (∥ b)", "relative_intensity": 0, "raman_active": false, "kinetic_energy": "O 91%", "motion": "turns CO₃ groups"}, {"frequency_cm-1": 353, "symmetry": "Ag", "relative_intensity": null, "raman_active": true, "kinetic_energy": "O 93%", "motion": "turns CO₃ groups"}, {"frequency_cm-1": 660, "symmetry": "Bu (⊥ b)", "relative_intensity": 0, "raman_active": false, "kinetic_energy": "O 91%", "motion": "bends CO₃ groups"}, {"frequency_cm-1": 666, "symmetry": "Au (∥ b)", "relative_intensity": 0, "raman_active": false, "kinetic_energy": "O 92%", "motion": "bends CO₃ groups"}, {"frequency_cm-1": 669, "symmetry": "Bg", "relative_intensity": null, "raman_active": true, "kinetic_energy": "O 92%", "motion": "bends CO₃ groups"}, {"frequency_cm-1": 675, "symmetry": "Ag", "relative_intensity": null, "raman_active": true, "kinetic_energy": "O 91%", "motion": "bends CO₃ groups"}, {"frequency_cm-1": 746, "symmetry": "Bu (⊥ b)", "relative_intensity": 0, "raman_active": false, "kinetic_energy": "O 91%", "motion": "bends CO₃ groups"}, {"frequency_cm-1": 748, "symmetry": "Bg", "relative_intensity": null, "raman_active": true, "kinetic_energy": "O 90%", "motion": "bends CO₃ groups"}, {"frequency_cm-1": 756, "symmetry": "Ag", "relative_intensity": null, "raman_active": true, "kinetic_energy": "O 91%", "motion": "bends CO₃ groups"}, {"frequency_cm-1": 765, "symmetry": "Au (∥ b)", "relative_intensity": 0, "raman_active": false, "kinetic_energy": "O 88%", "motion": "bends CO₃ groups"}, {"frequency_cm-1": 847, "symmetry": "Bu (⊥ b)", "relative_intensity": 4, "raman_active": false, "kinetic_energy": "C 80%, O 20%", "motion": "bends CO₃ groups"}, {"frequency_cm-1": 849, "symmetry": "Bg", "relative_intensity": null, "raman_active": true, "kinetic_energy": "C 79%, O 21%", "motion": "bends CO₃ groups"}, {"frequency_cm-1": 849, "symmetry": "Au (∥ b)", "relative_intensity": 1, "raman_active": false, "kinetic_energy": "C 77%, O 23%", "motion": "bends CO₃ groups"}, {"frequency_cm-1": 852, "symmetry": "Ag", "relative_intensity": null, "raman_active": true, "kinetic_energy": "C 78%, O 22%", "motion": "bends CO₃ groups"}, {"frequency_cm-1": 1105, "symmetry": "Bu (⊥ b)", "relative_intensity": 5, "raman_active": false, "kinetic_energy": "O 97%", "motion": "stretches C–O symmetrically"}, {"frequency_cm-1": 1106, "symmetry": "Au (∥ b)", "relative_intensity": 0, "raman_active": false, "kinetic_energy": "O 98%", "motion": "stretches C–O symmetrically"}, {"frequency_cm-1": 1107, "symmetry": "Bg", "relative_intensity": null, "raman_active": true, "kinetic_energy": "O 98%", "motion": "stretches C–O symmetrically"}, {"frequency_cm-1": 1116, "symmetry": "Ag", "relative_intensity": null, "raman_active": true, "kinetic_energy": "O 98%", "motion": "stretches C–O symmetrically"}, {"frequency_cm-1": 1357, "symmetry": "Bu (⊥ b)", "relative_intensity": 99, "raman_active": false, "kinetic_energy": "C 71%, O 29%", "motion": "stretches C–O antisymmetrically"}, {"frequency_cm-1": 1404, "symmetry": "Ag", "relative_intensity": null, "raman_active": true, "kinetic_energy": "C 71%, O 29%", "motion": "stretches C–O antisymmetrically"}, {"frequency_cm-1": 1416, "symmetry": "Au (∥ b)", "relative_intensity": 7, "raman_active": false, "kinetic_energy": "C 71%, O 29%", "motion": "stretches C–O antisymmetrically"}, {"frequency_cm-1": 1417, "symmetry": "Bg", "relative_intensity": null, "raman_active": true, "kinetic_energy": "C 70%, O 30%", "motion": "stretches C–O antisymmetrically"}, {"frequency_cm-1": 1525, "symmetry": "Ag", "relative_intensity": null, "raman_active": true, "kinetic_energy": "C 73%, O 27%", "motion": "stretches C–O antisymmetrically"}, {"frequency_cm-1": 1535, "symmetry": "Bg", "relative_intensity": null, "raman_active": true, "kinetic_energy": "C 73%, O 27%", "motion": "stretches C–O antisymmetrically"}, {"frequency_cm-1": 1536, "symmetry": "Bu (⊥ b)", "relative_intensity": 35, "raman_active": false, "kinetic_energy": "C 72%, O 28%", "motion": "stretches C–O antisymmetrically"}, {"frequency_cm-1": 1537, "symmetry": "Au (∥ b)", "relative_intensity": 100, "raman_active": false, "kinetic_energy": "C 72%, O 28%", "motion": "stretches C–O antisymmetrically"}]}, "ground_state": {"method": "r²SCAN", "program": "our DFT code", "energy_above_hull_meV_per_atom": 0, "magnetic_order_without_4f_moments": "none"}, "notes_on_the_results": {"notes": ["The second strongest line, at 1357 cm⁻¹, is 99% as strong as the strongest, so a small error could make them change places.", "The Born charges, as means over directions and each element's atoms, are 1.18 for K, 4.01 for Ho, 2.32 for C and −1.64 for O. A line's dipole needn't follow from the mean Born charges, since their principal values run from 0.36 to 3.84 for C and from −3.58 to −0.70 for O."]}, "run_times": {"this_property": ["Our DFT code, r²SCAN DFPT Γ-point phonons, permittivity and Born charges with their ground state (20 atoms, 45 k-points): 5.9 min on 16 vCPUs (AMD EPYC)."]}}